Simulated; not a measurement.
{"formula": "MgGa2S4", "space_group": "C2/c", "property": "band gap under pressure", "method": {"name": "r²SCAN, from cells of slightly less and more volume with the shape and atoms relaxed, at 0 K", "program": "our DFT code", "known_error": "In our tests of r²SCAN on nine mostly stiff crystals without moments, the gap's dE/d ln V was on average 1.0 eV from the measured one and its dE/dP 7 meV per GPa, though a soft crystal's error per GPa can be many times that."}, "notes": ["The remaining notes are on the crystal's structure and ground state.", "The gap in r²SCAN is typically 20 to 30% too narrow, by our tests."], "caution": "The crystal's structure or ground state is in some doubt; see the notes after the results.", "structure": {"cell": {"a": 12.861, "b": 22.63, "c": 6.411, "beta": 108.52}, "sites": [["Mg", "4e", 0, 0.044, 0.25], ["Mg", "4e", 0, 0.2188, 0.25], ["Mg", "4e", 0, 0.8699, 0.25], ["Ga", "8f", 0.1859, 0.2996, 0.8546], ["Ga", "8f", 0.2107, 0.3748, 0.3838], ["Ga", "8f", 0.215, 0.4597, 0.8849], ["S", "8f", 0.1061, 0.0442, 0.9802], ["S", "8f", 0.1078, 0.1325, 0.4803], ["S", "8f", 0.117, 0.3025, 0.4894], ["S", "8f", 0.1281, 0.217, 0.9959], ["S", "8f", 0.13, 0.3821, 0.0029], ["S", "8f", 0.1384, 0.4594, 0.5022]], "relaxed_in": "r²SCAN", "starting_structure": "a calculated one from the Materials Project"}, "values": {"gap_slope_with_pressure_meV_per_GPa": 52.8, "gap_slope_with_log_volume_eV": -2.3, "least_direct_gap_slope_with_log_volume_eV": -2.3, "hydrostatic_bulk_modulus_GPa": 43.5}, "ground_state": {"method": "r²SCAN", "program": "our DFT code", "energy_above_hull_meV_per_atom": 0, "band_gap_eV": 2.65, "magnetic_order": "none"}, "notes_on_the_results": {"notes": ["With 2% less and more volume (steps of 0.02 in ln V), and the shape and atoms relaxed, the pressure changes by +0.94 and −0.81 GPa, which is a bulk modulus of 43.5 GPa. Each 1% of volume changes a by 0.53%, b by 0.23% and c by 0.19%, and the angles too.", "The r²SCAN gap changes by +47 meV when squeezed and by −45 meV when stretched, so dE/d ln V is −2.30 eV and dE/dP is 52.8 meV per GPa.", "The gap stays direct, so the least direct gap has nearly the same slope.", "The remaining notes are on the crystal's structure and ground state.", "Only estimates put some other structures of this formula higher, so one may still be lower. They rest partly on a stored DFT result in ABINIT's r²SCAN, shifted by a fit to the scale of our DFT code's r²SCAN, and partly on a structure that a learned potential relaxed, and DFT didn't."]}, "run_times": {"this_property": ["Our DFT code, r²SCAN relaxation in a fixed cell, 7 runs (42 atoms, 45 k-points): from 36 s (3 steps) to 67 s (5 steps) on 16 vCPUs (AMD EPYC), summing to 5.8 min.", "Our DFT code, r²SCAN single point with band energies, 3 runs (42 atoms, 12 k-points, bands at 31 k-points): 25 to 33 s each on 16 vCPUs (AMD EPYC), summing to 85 s.", "Together these used 1.9 vCPU-hours."]}}